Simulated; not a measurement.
{"formula": "BaDy2NiO5", "space_group": "Immm", "property": "magnetic ordering temperature, exchange couplings and magnons", "method": {"name": "r²SCAN linear response, with a classical Monte Carlo", "program": "Our DFT code and UppASD 6.0.2"}, "notes": ["The spins are turned slightly, with all the electrons free to relax, and the energy is mapped on E = −Σ J e·e over pairs of unit vectors, so a positive J favours parallel spins.", "The response leaves out the U with which the crystal was relaxed.", "The Curie–Weiss temperature is much rougher than an ordering temperature, and can have the wrong sign where couplings compete.", "A coupling's neighbours are the number of such pairs that an atom of its first site has, on average.", "With the same couplings, quantum spins S would have mean-field and Curie–Weiss temperatures (S + 1)/S times as large as these classical ones.", "The remaining notes are on the crystal's structure and ground state.", "Dy is calculated as trivalent, with its 4f electrons held in the core, so their moment and levels are left out. Its PAW file is pslibrary's, regenerated with an added f projector that was set by agreement with VASP.", "In our tests on oxides of divalent Mn or Ni, the gap in r²SCAN with a U was mostly too narrow, by up to 1.8 eV.", "r²SCAN+U can choose the wrong magnetic order, or give one to a crystal that really has none."], "caution": "Some of these results are doubtful; see the notes after them.", "values": {"neel_temperature_without_4f_moments_K": null, "mean_field_temperature_without_4f_moments_K": 265, "curie_weiss_temperature_without_4f_moments_K": -251, "model_keeps_the_order": true, "magnon_bandwidth_meV": 74, "fastest_magnon_speed_km_per_s": 42, "mean_spins_with_what_they_induce_μB": {"Ni": 1.92}, "chief_couplings": [{"pair": "Ni–Ni", "distance_Å": 3.77, "neighbours": 2, "spins": "opposed", "J_meV": -33.0}, {"pair": "Ni–Ni", "distance_Å": 6.63, "neighbours": 8, "spins": "half opposed", "J_meV": -0.14}, {"pair": "Ni–Ni", "distance_Å": 7.53, "neighbours": 2, "spins": "parallel", "J_meV": 1.2}]}, "structure": {"cell": {"a": 3.765, "b": 5.754, "c": 11.338}, "sites": [["Ba", "2a", 0, 0, 0], ["Dy", "4j", 0.5, 0, 0.2971], ["Ni", "2c", 0.5, 0.5, 0], ["O", "2d", 0.5, 0, 0.5], ["O", "8l", 0, 0.2399, 0.3505]], "relaxed_in": "r²SCAN+U (U = 2.4 eV on Ni)", "starting_structure": "a measured one from the Crystallography Open Database"}, "measured": ["The measured magnetic order is antiferromagnetic, doubling the 3.8 Å and 11.4 Å axes, at 1.5 K, by neutron diffraction (quoted by Singh et al., arXiv:1304.4550, 2013). The calculation holds the 4f electrons of Dy in the core, and so leaves out their moments.", "The measured Néel temperature is 58 K, from magnetisation and heat capacity, on a polycrystal (Singh et al., arXiv:1304.4550, 2013). The calculation holds the 4f electrons of Dy in the core, and so leaves out their moments.", "A real order can be non-collinear, or repeat over a longer distance than any of the few arrangements that are calculated."], "ground_state": {"method": "r²SCAN+U", "program": "our DFT code", "energy_above_hull_meV_per_atom": 5, "magnetic_order_without_4f_moments": "antiferromagnetic"}, "notes_on_the_results": {"notes": ["In this calculation it is an insulator. The 4f spins of Dy are left out, since those electrons are held in the core. So these results are for the other spins alone. In the real crystal the 4f spins couple to those, which can change the order, its temperature and its magnons, most where the other spins' own couplings are weak.", "All of one atom's couplings add up to: Ni +68.4 meV. In such a sum each counts as positive where it favours this order. The model fades them out between 7 and 14 Å, and each sum is of the faded ones, though the chief couplings are given whole. In the model, parallel spins lie 67 meV per spin above this order, with the structure held.", "This order isn't quite stable in the model, but cooling it in UppASD finds nothing that is lower by a thousandth of its energy.", "In a classical Monte Carlo (UppASD) it orders at 6.5 K, against 265 K in mean field. Its couplings of over a twentieth of the strongest join the spins only into chains. The Monte Carlo's figure then rests on what little holds the order together, and on the shape of the sample that was simulated, so it isn't given as a value. Whether and where the real crystal orders would also depend on quantum fluctuations and on the anisotropy, which is left out.", "The magnons are from linear spin-wave theory without anisotropy. The long waves' speed in the slowest direction couldn't be settled.", "The response is on a k-mesh of 72 points, with a smearing of 0.05 eV.", "For Cr, Mn, Fe and Ni, r²SCAN's couplings are usually too strong (judging by Alaei et al., arXiv:2504.15764). Classical spins order too low, which partly hides that in the temperature."]}, "run_times": {"this_property": ["Our DFT code, r²SCAN single point (18 atoms, 72 k-points, spin-polarised, light settings): 9 s on 16 vCPUs (AMD EPYC).", "Our DFT code, r²SCAN single point with exchange couplings (18 atoms, 72 k-points, spin-polarised): 71 s on 16 vCPUs (Intel Xeon).", "UppASD, classical Heisenberg Monte Carlo temperature scan with the model's ground state and spin waves (2 spins and 100 couplings per cell, supercells of some thousands of spins): 2.8 min on 2 vCPUs (AMD EPYC).", "Together these used 27 vCPU-minutes."]}}